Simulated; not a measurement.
{"formula": "Li2MnSnS4", "space_group": "Pna2_1", "property": "Mössbauer parameters", "of": {"nucleus": "119Sn"}, "method": {"name": "r²SCAN", "program": "dft", "known_error": "In our tests its isomer shifts missed 27 measured ones by 0.12 mm/s on average, and its splittings were typically a quarter off, and too large for tin(II)."}, "notes": ["The parameters are for atoms at rest. Velocities are for the γ ray of 23.87 keV. The splitting has the sign of eQVzz, for the excited level's tabulated quadrupole moment Q of −132 mb (Stone, IAEA, INDC(NDS)-0833, 2021).", "The hyperfine field rests on the calculated magnetic order, leaves out its orbital and dipolar parts, and isn't given as a value. At Sb in Pd₂MnSb it was 15% too large (Phys. Rev. C 13, OSTI 7362589).", "The isomer shift is against CaSnO₃ or SnO₂, from the density at the nucleus by a straight line that is fitted to the measured shifts of 27 sites. How well it ranks similar crystals hasn't been tested.", "Spin–orbit coupling is left out, which can move the gradients at and beside Sn. In our tests it moved some heavy elements' by next to nothing, and Bi's in Bi₂Se₃ by over half.", "The gradients are those of the magnetic state, whose order, uneven filling of the orbitals or slight distortion can give a site a gradient or an asymmetry that the structure's symmetry forbids.", "The remaining notes are on the crystal's structure and ground state.", "r²SCAN can choose the wrong magnetic order, or give one to a crystal that really has none."], "caution": "The crystal's structure or ground state is in some doubt; see the notes after the results.", "structure": {"cell": {"a": 13.689, "b": 8.01, "c": 6.45}, "sites": [["Li", "4a", 0.0803, 0.2467, 0], ["Li", "4a", 0.1648, 0.9977, 0.4978], ["Mn", "4a", 0.1657, 0.4935, 0.4969], ["Sn", "4a", 0.0852, 0.7441, 0.9961], ["S", "4a", 0.0804, 0.2478, 0.6189], ["S", "4a", 0.0887, 0.7439, 0.6226], ["S", "4a", 0.1669, 0.4983, 0.1215], ["S", "4a", 0.1668, 0.9916, 0.1184]], "relaxed_in": "r²SCAN", "starting_structure": "a calculated one from the Materials Project"}, "values": {"sites": {"Sn": {"isomer_shift_mm_per_s": 1.31, "quadrupole_splitting_mm_per_s": -0.07, "Vzz_1e21_V_per_m2": 0.88, "asymmetry": 0.39, "Vzz_axis": "at 48° to its shortest bond (to S)", "contact_hyperfine_field_T": null}}}, "ground_state": {"method": "r²SCAN", "program": "dft", "energy_above_hull_meV_per_atom": 0, "magnetic_order": "antiferromagnetic"}, "notes_on_the_results": {"notes": ["At Sn the calculation gives a contact hyperfine field of size 13.2 T.", "By Löwdin's projections, Sn's valence shell holds 1.15 s and 1.96 p electrons, of which the p orbital along the axis of Vzz holds 0.65 electrons, and the two across it 0.65 each on average. These counts move charge from anions to cations, so they compare only between sites with like neighbours, and to about 0.03 electron. In our tests an imbalance of under 0.2 electron followed the gradient poorly. In a few test crystals an s electron was worth about +3.6 mm/s of shift, and a p electron −0.4.", "The remaining notes are on the crystal's structure and ground state.", "Without a U, the gap in r²SCAN of a compound with moments on an open d shell can be several times too narrow."]}, "run_times": {"this_property": ["r²SCAN single point with electric field gradients (32 atoms, 60 k-points, spin-polarised): 79 s on 16 vCPUs (AMD EPYC).", "r²SCAN single point (32 atoms, 60 k-points, spin-polarised): 1.8 min on 16 vCPUs (AMD EPYC).", "Together these used 50 vCPU-minutes."]}}